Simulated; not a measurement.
{"formula": "Cd(H2PO2)2", "space_group": "C2/c", "property": "electronic permittivity and Born charges", "method": {"name": "HSE06 perturbation theory, with the ions held, on the structure from r²SCAN+rVV10", "program": "dft", "known_error": "In our tests of HSE06 on 19 crystals without moments, the electronic permittivity was typically 2% from the measured one, and at worst 35% too low, but no tested crystal was molecular or hydrogen-bonded."}, "notes": ["The indices and the reflectance, at normal incidence, hold well below the gap and above the vibrations, and the polarisability is by Clausius and Mossotti's relation. A single permittivity is a mean over directions, and the single index and the reflectance follow from the mean electronic permittivity. The principal indices are listed lowest first, and the birefringence is their spread.", "Tensors have x along a and y in the plane of a and b, and a Born tensor is that of the atom at its site's listed position, with a row for each direction of the field. An element's sites are numbered in the structure's order.", "The structure's stability wasn't tested in HSE06.", "The remaining notes are on the crystal's structure and ground state.", "The gap in r²SCAN+rVV10 is typically 20 to 30% too narrow, by our tests."], "values": {"electronic_permittivity": 2.66, "refractive_index": 1.63, "principal_refractive_indices": [1.605, 1.639, 1.65], "birefringence": 0.044, "reflectance_below_the_gap": 0.058, "electronic_polarisability_Å3_per_formula_unit": 11.0, "electronic_permittivity_tensor": [[2.63, 0, 0.05], [0, 2.72, 0], [0.05, 0, 2.63]], "born_charges_e": [{"site": "Cd", "mean": 2.52, "tensor": [[2.43, 0, 0.07], [0, 2.68, 0], [-0.01, 0, 2.46]]}, {"site": "H1", "mean": -0.22, "tensor": [[-0.2, 0.03, -0.09], [0.01, -0.2, 0.05], [-0.08, 0.04, -0.25]]}, {"site": "H2", "mean": -0.23, "tensor": [[-0.28, -0.02, 0.05], [-0.04, -0.21, -0.02], [0.03, -0.01, -0.2]]}, {"site": "P", "mean": 2.39, "tensor": [[2.14, 0.01, 0.36], [0.21, 2.99, 0.4], [0.34, 0.46, 2.06]]}, {"site": "O1", "mean": -1.66, "tensor": [[-1.53, -0.62, -0.38], [-0.65, -1.74, -0.29], [-0.39, -0.32, -1.71]]}, {"site": "O2", "mean": -1.55, "tensor": [[-1.35, -0.56, 0.03], [-0.54, -2.17, 0.1], [0.09, 0.12, -1.13]]}]}, "structure": {"cell": {"a": 15.118, "b": 5.468, "c": 6.397, "beta": 103.09}, "sites": [["Cd", "4e", 0, 0.1759, 0.25], ["H", "8f", 0.1706, 0.2114, 0.9423], ["H", "8f", 0.2215, 0.3005, 0.6512], ["P", "8f", 0.1427, 0.3095, 0.734], ["O", "8f", 0.0727, 0.1322, 0.6077], ["O", "8f", 0.1153, 0.4272, 0.246]], "relaxed_in": "r²SCAN+rVV10", "starting_structure": "a measured one from the Crystallography Open Database"}, "ground_state": {"method": "r²SCAN+rVV10", "program": "dft", "energy_above_hull_meV_per_atom": 50, "magnetic_order": "none"}, "notes_on_the_results": {"notes": ["Light that passes straight through the layers has indices of 1.615 and 1.650, which differ by 0.034."]}, "run_times": {"this_property": ["HSE06 single point (22 atoms, 15 k-points): 11 s on 16 vCPUs (AMD EPYC).", "HSE06 DFPT permittivity and Born charges with their ground state (22 atoms, 15 k-points, further k-points of its own for the field's response): 55 s on 16 vCPUs (AMD EPYC).", "Together these used 18 vCPU-minutes."]}}